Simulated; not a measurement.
{"formula": "LaY4Mg", "space_group": "P4/mmm", "property": "a calculation that gave no result", "of": {"calculation": "magnetocrystalline anisotropy", "settings": {"functional": "r2SCAN", "self-consistent": false}}, "method": {"name": "magnetocrystalline anisotropy, for the crystal as relaxed in r²SCAN", "program": "dft"}, "notes": ["The remaining notes are on the crystal's structure and ground state.", "r²SCAN can give a metal moments that are too large, or that the real one lacks, and can choose the wrong order."], "structure": {"cell": {"a": 3.77, "c": 13.674}, "sites": [["La", "1a", 0, 0, 0], ["Y", "2g", 0, 0, 0.3558], ["Y", "2h", 0.5, 0.5, 0.1816], ["Mg", "1d", 0.5, 0.5, 0.5]], "relaxed_in": "r²SCAN", "starting_structure": "a calculated one from the Alexandria database"}, "ground_state": {"method": "r²SCAN", "program": "dft", "energy_above_hull_meV_per_atom": 24, "magnetic_order": "antiferromagnetic"}, "notes_on_the_results": {"notes": ["The anisotropy is not settled, since the spins' response to spin–orbit coupling could not be solved."]}, "run_times": {"this_calculation": ["r²SCAN single point with force-theorem magnetic anisotropy, stopped by an error, 2 runs (6 atoms, 200 k-points, spin-polarised): 63 to 89 s each on 16 vCPUs (AMD EPYC)."]}}